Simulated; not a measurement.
{"formula": "SrCaMn2O6", "space_group": "I-42m", "property": "altermagnetism and spin splitting", "method": {"name": "r²SCAN+U (U = 1.7 eV on Mn)", "program": "dft", "known_error": "Its classing of a given order agreed with a second analysis for all 137 antiferromagnets in our tests, and r²SCAN overstated the largest splitting by 40% in the one metal that we set against photoemission (Yang et al., arXiv:2405.12575)."}, "notes": ["A mean splitting is over a k-mesh with points where symmetry allows no splitting, which in our tests made it typically 5% too low, and can hide most of a small one.", "The remaining notes are on the crystal's structure and ground state.", "In our tests on oxides, the gap in r²SCAN with a U missed measured ones by 0.5 eV on average, and was about as often too wide as too narrow.", "r²SCAN+U can choose the wrong magnetic order, or give one to a crystal that really has none."], "caution": "The crystal's structure or ground state is in some doubt; see the notes after the results.", "values": {"is_altermagnet": true, "largest_spin_moment_within_a_sphere_μB": 2.52, "wave_type": "g", "mean_splitting_in_the_top_1_eV_of_filled_states_eV": 0.02, "mean_splitting_in_the_bottom_1_eV_of_empty_states_eV": 0.011, "largest_splitting_in_those_filled_states_eV": 0.173, "is_clearly_below_other_sorts_of_order": true, "best_other_order_less_best_altermagnet_meV_per_magnetic_atom": 1.9}, "structure": {"cell": {"a": 5.289, "c": 7.616}, "sites": [["Sr", "2a", 0, 0, 0], ["Ca", "2b", 0, 0, 0.5], ["Mn", "4d", 0, 0.5, 0.25], ["O", "4c", 0, 0.5, 0], ["O", "8i", 0.2106, 0.2106, 0.2585]], "relaxed_in": "r²SCAN+U (U = 1.7 eV on Mn)", "starting_structure": "a calculated one from the Materials Project"}, "ground_state": {"method": "r²SCAN+U", "program": "dft", "energy_above_hull_meV_per_atom": 44, "magnetic_order": "antiferromagnetic"}, "notes_on_the_results": {"notes": ["In the calculated order, spins are opposed in all of the Mn–Mn pairs at 3.74 Å and in all at 3.81 Å. The real crystal's pattern can be another.", "It is an altermagnet, of g-wave type. No translation or inversion takes one spin's atoms to the other's, but a twofold rotation does. So the two spins' bands are split, with a sign that changes across four surfaces through Γ. Of the orders that were searched, the best that isn't an altermagnet lies 1.9 meV per Mn higher. That compares the best order of each sort on the structure and k-points of the search's rougher runs, and so leaves out what each gains by relaxing. An order that alternates from cell to cell is no altermagnet. For each of the 3 distinct ways to double the cell, the one that is most like this order was also run, with no atom moved from this order's own relaxed structure. The lowest of those, which alternates across the (110) planes, lies 3.5 meV per Mn higher. The energy that is given for the best other order counts the lowest of the doubled cells too.", "The splittings leave out spin–orbit coupling, and are between each band and the same band of the other spin at its k-point. The largest splitting found in the top 1 eV of the filled states is 0.17 eV, between −0.99 and −0.82 eV from the valence top, at a point near k = (0.38, 0.13, 0.75). Bands are paired in order of energy, which understates a splitting where they cross. Here k is in the reciprocal axes of the conventional cell.", "The remaining notes are on the crystal's structure and ground state.", "In rougher runs, whose k-points may differ, another magnetic order has nearly the lowest one's energy, and a gap in r²SCAN+U that is about 0.3 eV narrower."]}, "run_times": {"this_property": ["r²SCAN+U single point, 3 runs (spin-polarised): from 25 s (10 atoms, 6×6×6 k-mesh) to 45 s (20 atoms, 108 k-points) on 4 vCPUs (AMD EPYC), summing to 1.8 min.", "r²SCAN+U single point (20 atoms, 108 k-points, spin-polarised): 26 s on 16 vCPUs (AMD EPYC).", "Together these used 14 vCPU-minutes."]}}